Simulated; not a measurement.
{"formula": "Mn3Ge", "space_group": "I4/mmm", "property": "thermal expansion", "method": {"name": "the quasi-harmonic approximation to first order (Grüneisen's relation), by finite displacements in r²SCAN", "program": "The DFT code for the forces and stresses, with our own scripts for the phonons and their sums", "known_error": "In our test of r²SCAN on 24 metals, mostly elements, the mean coefficient near 300 K was typically 10% from the measured one, and nine in ten were within 27%, while along an axis r²SCAN and PBEsol differed by up to 7 × 10⁻⁶/K in seven metals, and by 17 in a layered one."}, "notes": ["The phonons are frozen waves at 9 special wavevectors, in supercells of up to 16 atoms, with the crystal pulled and pushed by up to 0.8%.", "The modes and the stiffness are kept as at 0 K, so above 300 K a real crystal's coefficient usually rises further than these do.", "The full quasi-harmonic approximation, which lets the crystal soften as it swells, is no surer than the first order. Here the full approximation takes each frequency as a straight line in the strain. In our test on seven cubic crystals, a fifth to a third of its rise over the first-order value came from that simplification.", "The listed modes are at the volume of 0 K, and their Grüneisen parameters are for pressure from all sides. A single mode's is less sure than a group's, above all at a low frequency.", "In a metal the axes are much less sure than their mean.", "Left out are defects, melting and other changes of phase, and any anharmonicity beyond the modes' shift with strain.", "The spins are held in their order of 0 K at every temperature, so the change of volume as that order is lost, as in Invar, is left out too, as is their heat capacity.", "In our test the first-order coefficient in plain r²SCAN was 15% too low for Ti, and 11% for Cu.", "Heat's excitation of an ion's low-lying d or f levels isn't calculated, so where such levels are unequally filled the axes can be far off.", "In our test of r²SCAN on magnetic metals, the mean coefficient was 1% too high for Fe, 18% too high for Co, 19% too low for Ni (against values from memory), and 2.4 times the measured one for Cr, which is near its Néel point.", "A mean coefficient is over the directions, and at one temperature unless a range is named. The bulk moduli are Reuss's bound. Those at 0 and 300 K are the static lattice's at those temperatures' volumes, so they have only the softening that comes from swelling. The modes are grouped by frequency, and their Grüneisen parameters are weighted by heat capacity. Those, the thermal pressures and any compliances are at the volume of 0 K with zero-point motion, and the mean coefficient is the thermal pressure over three times the modulus there.", "Wavevectors q are in the reciprocal axes of the conventional cell.", "The remaining notes are on the crystal's structure and ground state.", "r²SCAN can give a metal moments that are too large, or that the real one lacks, and can choose the wrong order.", "r²SCAN's large moments on Mn made several metals' volumes over 5% too large in our tests."], "caution": "Some of these results are doubtful; see the notes after them.", "structure": {"cell": {"a": 3.754, "c": 7.286}, "sites": [["Mn", "2a", 0, 0, 0], ["Mn", "4d", 0, 0.5, 0.25], ["Ge", "2b", 0, 0, 0.5]], "relaxed_in": "r²SCAN", "starting_structure": "a calculated one from the Open Quantum Materials Database"}, "values": {"mean_linear_expansion_at_300_K_1e-6_per_K": 22, "expansion_by_axis_at_300_K_1e-6_per_K": {"a": 14.5, "b": 14.5, "c": 36}, "thermal_pressure_by_axis_at_300_K_MPa_per_K": {"a": 6.0, "b": 6.0, "c": 6.1}, "compliances_at_0_K_per_TPa": null, "mean_linear_expansion_by_temperature_1e-6_per_K": {"100 K": 12.7, "200 K": 19.6, "300 K": 22, "400 K": 23, "500 K": 24, "700 K": null, "1000 K": null, "1300 K": null}, "mean_linear_expansion_from_300_to_1000_K_1e-6_per_K": null, "fully_quasi_harmonic_expansion_at_300_K_1e-6_per_K": 31, "electrons_part_of_expansion_1e-6_per_K": 1.1, "mean_gruneisen_parameter_at_300_K": 2.01, "mean_frequency_by_third_of_the_modes_cm-1": {"lowest": 134, "middle": 194, "highest": 253}, "gruneisen_parameter_by_third_of_the_modes": {"lowest": 2.0, "middle": 1.9, "highest": 1.9}, "part_of_mean_expansion_by_third_of_the_modes_1e-6_per_K": {"lowest": 7.2, "middle": 6.9, "highest": 6.5}, "thermal_pressure_at_300_K_MPa_per_K": 6.1, "zero_point_swelling_percent_of_volume": 0.87, "volume_at_300_K_Å3_per_atom": 13.12, "density_at_300_K_g_per_cm3": 7.52, "static_bulk_modulus_GPa": 105, "bulk_modulus_at_0_K_GPa": null, "bulk_modulus_at_300_K_GPa": null, "heat_capacity_at_constant_pressure_at_300_K_J_per_K_mol_atoms": 24.5, "specific_heat_at_300_K_J_per_g_K": 0.412, "electrons_part_of_heat_capacity_J_per_K_mol_atoms": 0.4, "calculated_wavevectors": [{"at": "q = (0, 0, 1/2)", "percent_of_zone": 6.2, "modes_as_cm-1_and_gruneisen_parameter": [[77, 2.1], [77, 2.1], [95, 4.5], [180, 1.46], [180, 1.8], [180, 1.8], [202, 1.37], [227, 1.38], [227, 1.38], [246, 1.83], [279, 1.61], [279, 1.61]]}, {"at": "q = (1/4, 0, 1/4)", "percent_of_zone": 12.5, "modes_as_cm-1_and_gruneisen_parameter": [[70, 1.7], [93, 2.4], [124, 3.1], [171, 1.32], [176, 1.25], [198, 2.38], [206, 1.81], [221, 1.74], [248, 1.78], [256, 1.83], [257, 1.87], [259, 1.91]]}, {"at": "q = (1/4, 0, 3/4)", "percent_of_zone": 12.5, "modes_as_cm-1_and_gruneisen_parameter": [[103, 2.8], [137, 2.0], [153, 2.2], [176, 2.04], [182, 2.06], [184, 1.97], [203, 1.89], [206, 1.72], [223, 1.84], [240, 1.7], [264, 2.3], [277, 1.86]]}, {"at": "q = (1/2, 0, 0)", "percent_of_zone": 12.5, "modes_as_cm-1_and_gruneisen_parameter": [[132, 2.6], [136, 1.8], [151, 2.2], [158, 1.6], [190, 2.45], [195, 1.73], [216, 2.23], [222, 2.84], [231, 2.48], [244, 2.05], [251, 2.07], [254, 1.59]]}, {"at": "q = (1/4, 1/4, 1/2)", "percent_of_zone": 12.5, "modes_as_cm-1_and_gruneisen_parameter": [[102, 2.4], [105, 1.8], [162, 1.4], [172, 1.97], [180, 1.62], [186, 1.48], [198, 1.87], [202, 2.88], [227, 2.3], [260, 1.77], [262, 1.74], [266, 1.63]]}, {"at": "q = (1/4, 1/4, 0)", "percent_of_zone": 6.2, "modes_as_cm-1_and_gruneisen_parameter": [[80, 1.6], [107, 1.9], [151, 3.7], [160, 0.6], [168, 1.1], [183, 1.92], [194, 1.71], [226, 2.49], [240, 2.21], [254, 1.74], [265, 1.59], [270, 1.56]]}, {"at": "q = (1/4, 1/4, 1)", "percent_of_zone": 6.2, "modes_as_cm-1_and_gruneisen_parameter": [[135, 2.0], [136, 3.3], [141, 1.8], [148, 1.9], [181, 1.36], [183, 1.49], [209, 1.87], [215, 1.93], [237, 2.61], [248, 1.74], [257, 2.2], [266, 1.43]]}, {"at": "q = (1/2, 1/4, 1/4)", "percent_of_zone": 25.0, "modes_as_cm-1_and_gruneisen_parameter": [[132, 1.9], [141, 1.5], [146, 1.9], [149, 1.6], [166, 2.0], [187, 2.1], [189, 2.13], [213, 2.33], [221, 2.52], [250, 2.49], [261, 1.83], [274, 1.68]]}, {"at": "q = (1/2, 1/2, 1/2)", "percent_of_zone": 6.2, "modes_as_cm-1_and_gruneisen_parameter": [[134, 1.0], [134, 1.0], [148, 1.1], [150, 1.6], [166, 0.2], [168, 1.9], [174, 1.62], [174, 1.62], [258, 1.68], [263, 1.38], [269, 1.7], [269, 1.7]]}]}, "measured": ["Measured on Mn3Ge (hexagonal, P63/mmc): bulk modulus 66 GPa (resonant ultrasound spectroscopy)."], "ground_state": {"method": "r²SCAN", "program": "dft", "energy_above_hull_meV_per_atom": 0, "magnetic_order": "ferrimagnetic"}, "notes_on_the_results": {"notes": ["As a check, a set that samples the zone more coarsely (6 special wavevectors, in supercells of up to 16 atoms) gives a mean coefficient of 21.8 × 10⁻⁶/K and a mean Grüneisen parameter of 2.02, both at 300 K. Along an axis the two sets' coefficients differ by up to 0.2 × 10⁻⁶/K. Both sets were chosen by the learned potential PET-OMat, which gives 5.8 × 10⁻⁶/K for the mean coefficient at 300 K, on a structure that the potential relaxed and DFT didn't.", "By 700 K its length along an axis has changed by over 1.7%, beyond which this first-order theory isn't trusted. At face value, and if the crystal stays solid, its mean coefficients in 10⁻⁶/K are 24.5 at 700 K, 25.8 at 1000 K, 26.9 at 1300 K and an average of 24.1 from 300 to 1000 K, none of which is counted as a result.", "In the coarser set of wavevectors, the Grüneisen parameters of the groups of modes differ by up to 0.02, and their mean frequencies by up to 1%.", "No mode at these wavevectors has a negative Grüneisen parameter.", "The bulk modulus changes far more steeply with the volume than a crystal's usually does. So only the static one is counted as a result, and the coefficients, which are divided by that at 0 K, are less sure.", "In DFT the crystal has no imaginary mode at the wavevectors that were calculated for these numbers, near the volume that zero-point motion gives it. The electrons are smeared by 0.25 eV, which can hide an instability that comes from states near the Fermi level. The crystal is stable throughout the zone in the learned potential PET-OMat, on a structure that the potential relaxed and DFT didn't.", "A separate calculation of its harmonic spectrum, by frozen waves, found no imaginary mode at its own wavevectors."]}, "run_times": {"this_property": ["The learned potential PET-OMat, relaxation, and quasi-harmonic phonons in supercells (4-atom unit cell): 53 s on 4 vCPUs (AMD EPYC).", "r²SCAN single point, 10 runs (4 atoms, 15×15×15 k-mesh, spin-polarised): 36 to 60 s each on 4 vCPUs (Intel Xeon), summing to 8.5 min.", "r²SCAN single point, 108 runs (16 atoms, spin-polarised): from 21 s (140 k-points) to 2.3 min (144 k-points) on 16 vCPUs, summing to 1.8 h.", "Together these used 30 vCPU-hours."]}}